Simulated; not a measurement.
{"formula": "La2VIr3P4", "space_group": "P-4m2", "property": "electric field gradients and quadrupole couplings", "method": {"name": "r²SCAN", "program": "dft", "known_error": "These runs use the DFT code's usual PAW data, as the ground state did."}, "notes": ["The gradients are for atoms at rest. Vzz is the tensor's principal value of largest size. A coupling is the size of eQVzz/h, for the isotope's tabulated quadrupole moment Q (Stone, IAEA, INDC(NDS)-0833, 2021). A site's number counts its element's sites in the structure's order.", "Spin–orbit coupling is left out, which can move the gradients at and beside Ir. In our tests it moved some heavy elements' by next to nothing, and Bi's in Bi₂Se₃ by over half.", "The gradients are those of the magnetic state, whose order, uneven filling of the orbitals or slight distortion can give a site a gradient or an asymmetry that the structure's symmetry forbids. Where it makes a site's atoms differ, the largest is given. An NQR line leaves out the hyperfine field of that order, which would split it.", "The remaining notes are on the crystal's structure and ground state.", "r²SCAN can give a metal moments that are too large, or that the real one lacks, and can choose the wrong order."], "caution": "Some of these results are doubtful; see the notes after them.", "values": {"sites": {"La": {"Vzz_1e21_V_per_m2": 2.78, "asymmetry": 0.94, "isotope": "139La", "quadrupole_coupling_size_MHz": 13.8, "highest_NQR_line_MHz": 2.68}, "V": {"Vzz_1e21_V_per_m2": 1.27, "asymmetry": 0.0, "isotope": "51V", "quadrupole_coupling_size_MHz": 1.6, "highest_NQR_line_MHz": 0.344}, "Ir1": {"Vzz_1e21_V_per_m2": 9.38, "asymmetry": 0.0, "Vzz_axis": "along c", "isotope": "191Ir", "quadrupole_coupling_size_MHz": 185, "highest_NQR_line_MHz": 92.6}, "Ir2": {"Vzz_1e21_V_per_m2": 4.84, "asymmetry": 0.34, "Vzz_axis": "at right angles to c", "isotope": "191Ir", "quadrupole_coupling_size_MHz": 95.6, "highest_NQR_line_MHz": 48.7}, "P1": {"Vzz_1e21_V_per_m2": -2.87, "asymmetry": 0.0}, "P2": {"Vzz_1e21_V_per_m2": -3.11, "asymmetry": 0.0}, "P3": {"Vzz_1e21_V_per_m2": -4.04, "asymmetry": 0.31}}}, "structure": {"cell": {"a": 4.244, "c": 9.623}, "sites": [["La", "2g", 0, 0.5, 0.2617], ["V", "1a", 0, 0, 0], ["Ir", "1b", 0.5, 0.5, 0], ["Ir", "2g", 0, 0.5, 0.6084], ["P", "1c", 0.5, 0.5, 0.5], ["P", "1d", 0, 0, 0.5], ["P", "2g", 0, 0.5, 0.87]], "relaxed_in": "r²SCAN", "starting_structure": "a calculated one from the Alexandria database"}, "ground_state": {"method": "r²SCAN", "program": "dft", "energy_above_hull_meV_per_atom": 24, "magnetic_order": "antiferromagnetic"}, "notes_on_the_results": {"notes": ["By Löwdin's projections in the DFT code, Ir1's d orbitals hold 8.11 electrons, and dxy + dx²−y² − (dxz + dyz)/2 − dz² is −0.13, with z along the axis of Vzz; Ir2's d orbitals hold 8.02 electrons, and dxy + dx²−y² − (dxz + dyz)/2 − dz² is +0.10, with z along the axis of Vzz. These counts move charge from anions to cations, so they compare only between sites with like neighbours, and to about 0.03 electron. A positive imbalance makes Vzz more positive, but uneven p orbitals, which aren't counted, often outweigh it.", "The gradient at Ir1 and Ir2 is less sure than the known error says.", "At La, V, P1, P2 and P3, a coarser mesh of k-points may change the gradient by up to a quarter, or by 0.04 × 10²¹ V/m² where it is small.", "Where the asymmetry is near 1, Vzz's sign and axis say little."]}, "run_times": {"this_property": ["r²SCAN single point with electric field gradients (20 atoms, 576 k-points, spin-polarised): 3.2 min on 16 vCPUs (Intel Xeon).", "r²SCAN single point with electric field gradients on a coarser k-mesh as a check (20 atoms, 256 k-points, spin-polarised): 3.2 min on 4 vCPUs (Intel Xeon).", "r²SCAN single point (20 atoms, 256 k-points, spin-polarised): 45 s on 16 vCPUs (AMD EPYC).", "Together these used 76 vCPU-minutes."]}}